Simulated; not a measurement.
{"formula": "GeTe", "space_group": "Fm-3m", "property": "the electronic and static permittivities, Born charges and optical vibrations at Γ", "method": {"name": "the dielectric response, starting from the crystal as relaxed in PBEsol", "program": "our DFT code", "as_run": ["Our DFT code calculated the response to a field and the vibrations at Γ by perturbation theory in PBEsol, for the relaxed crystal."], "in_general": "Perturbation theory gives the electronic permittivity and, except in most magnets, the Born charges. Where it can't take the ground state's functional, another stands in. Harmonic vibrations give the ions' part. Against measurements, r²SCAN's electronic permittivity was typically 5% off (HSE06's 2%), at worst 31% high or 66% low, and the top frequency 3%. Across 120 crystals, r²SCAN's static permittivity was typically 4% off below 20, and 21% above. Our DFT code gives the electrons' response and force constants. A repeat uses VASP. Our own scripts take slopes where runs give only forces or Berry phases, impose symmetry and sum rules, find the modes, and apply Gonze and Lee's formulas.", "caveats": ["In our tests r²SCAN's ε∞ was 7% above measurement in GaAs, but 29% in Cu₂O, whose band edge has d states.", "At room temperature the crystal is rhombohedral, so a measurement may be of that form and not of this one."]}, "notes": ["Our DFT code calculated the response to a field and the vibrations at Γ by perturbation theory in PBEsol, for the relaxed crystal."], "caution": "Some of these results are doubtful; see the notes after them.", "values": {"electronic_permittivity": null, "static_permittivity": null, "refractive_index": null, "birefringence": null, "lowest_optical_vibration_at_Γ_in_cm⁻¹": null, "highest_vibration_at_Γ_without_the_longitudinal_shift_in_cm⁻¹": null, "highest_vibration_at_Γ_with_the_longitudinal_shift_in_cm⁻¹": null}, "structure": {"cell": {"a": 5.907}, "sites": [["Ge", "4a", 0, 0, 0], ["Te", "4b", 0.5, 0.5, 0.5]], "relaxed_in": "PBEsol", "starting_structure": "a calculated one from the Materials Project"}, "notes_on_the_results": {"notes": ["This tool's values are printed only as calculated, and are too unsure to count as results. In PBEsol the least direct gap is only 0.20 eV, which is under the limit that we set for relying on the response to a field.", "Electronic permittivity ε∞, with the ions held: 98.12. Well below the gap and above the vibrations, the mean gives a refractive index of 9.906. In PBEsol, whose gaps are usually too narrow, the least direct gap is only 0.20 eV, so the index and the figures that follow from it may be too large. In our tests r²SCAN's ε∞ was 7% above measurement in GaAs, but 29% in Cu₂O, whose band edge has d states.", "Born charges in e, as means over directions: Ge +9.96, Te −9.96.", "The static permittivity is too unsure to count as a result. A vibration at Γ is imaginary, at 89i cm⁻¹, so in PBEsol the crystal would distort, unless zero-point motion or heat holds it. The ions' response holds only at a minimum. Moving the atoms along the vibration at 89i cm⁻¹ would lower the space group to I4mm, R3m or Imm2, or further, depending on how its components are combined. From the electrons and the real vibrations alone, the static permittivity would be 98.1.", "Optical vibrations at Γ, without the longitudinal shift, in cm⁻¹: 89i* (×3). Those marked * are infrared-active. With the field that a long polar wave brings, the highest frequency in any direction is 114 cm⁻¹."], "on_the_method": {"caveats": ["This tool's values are printed only as calculated, and are too unsure to count as results.", "In PBEsol, whose gaps are usually too narrow, the least direct gap is only 0.20 eV, so the index and the figures that follow from it may be too large.", "The static permittivity is too unsure to count as a result. A vibration at Γ is imaginary, at 89i cm⁻¹, so in PBEsol the crystal would distort, unless zero-point motion or heat holds it."]}}, "run_times": {"this_calculation": ["Our DFT code, PBEsol DFPT Γ-point phonons, permittivity and Born charges with their ground state (2 atoms, 9×9×9 k-mesh, 18×18×18 non-uniform k-mesh for the field's response in a reduced basis): 73 s on 4 vCPUs (Intel Xeon)."]}}